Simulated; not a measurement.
{"formula": "CaPdAu2Ga4", "space_group": "R-3m", "property": "optical response and colour of a metal", "method": {"name": "r²SCAN", "program": "dft", "known_error": "In our tests on 21 metals, its reflectance near 633 nm missed the measured one by 4 percentage points in the median, but by 19 to 28 in copper, TiN and AuAl₂, and in an earlier test by 38 in VN."}, "notes": ["The spectrum is that of independent particles, without local fields or spin–orbit coupling. The free electrons' damping isn't calculated, but taken as 0.1 eV. The transitions between bands are smeared by 0.1 eV, and their lifetimes, which would smooth peaks and dips, are left out.", "A reflectance is a flat surface's at normal incidence, and the colour is that of its mirror reflection in daylight. They and ε are means over polarisations. The film is free-standing and has that mean ε, and the sunlight is AM1.5G. The sphere is far smaller than the wavelength, and a value for a range is a mean over photon energy. The dip is the lowest clear local minimum from 390 to 750 nm, and its place is only rough.", "r²SCAN puts the filled d bands of Au too high, so any transitions from them begin too low, in a true metal by some tenths of an eV.", "The lowest plasmon is taken as the first energy at which ε₁ rises through zero with an ε₂ under 2, or under 5 if that zero is sharp. The strongest peak of energy loss can lie far higher. Over 8 eV ε₁ often grazes zero, so the plasmon can be many eV wide, and another zero could have counted. Its energy hasn't been tested against measurement."], "values": {"unscreened_plasma_energy_of_free_electrons_eV": 6.45, "least_unscreened_plasma_energy_over_polarisations_eV": 2.63, "polarisation_of_plasmon_and_onset": "across c", "lowest_plasmon_eV": 12.31, "interband_onset_eV": null, "reflectance_percent": {"450 nm": 73, "550 nm": 76, "633 nm": 72, "650 nm": 71}, "permittivity_at_633_nm": {"ε1": -13, "ε2": 27}, "dip_in_reflectance": {"wavelength_nm": 740, "reflectance_percent": 69}, "interband_ε2": {"0.5 eV": 47, "0.75 eV": 16, "1 eV": 27, "1.25 eV": 29, "1.5 eV": 25, "2 eV": 26, "3 eV": 7.5, "5 eV": 5.9}, "plasmonic_quality_−ε1/ε2_at_633_nm": 0.49, "colour_CIELAB": {"L*": 89, "a*": -3, "b*": 2, "C*": 3}, "sunlight_absorbed_by_an_opaque_piece_percent": 27, "daylight_through_a_10_nm_film_percent": 20, "width_of_hyperbolic_range_eV": 0.24, "absorption_of_a_small_sphere_in_water_um2_per_um3": {"400 to 700 nm": 13, "700 to 1350 nm": 2.6}, "mean_interband_ε2_from_800_to_2500_nm": 26}, "structure": {"cell": {"a": 4.342, "c": 28.558}, "sites": [["Ca", "3a", 0, 0, 0], ["Pd", "3b", 0, 0, 0.5], ["Au", "6c", 0, 0, 0.2662], ["Ga", "6c", 0, 0, 0.1375], ["Ga", "6c", 0, 0, 0.4101]], "relaxed_in": "r²SCAN", "starting_structure": "a calculated one from the Alexandria database"}, "ground_state": {"method": "r²SCAN", "program": "dft", "energy_above_hull_meV_per_atom": 130, "magnetic_order": "none"}, "notes_on_the_results": {"notes": ["The free electrons' plasma energy is 6.45 eV (7.7 across c and 2.6 along c). The plasmon is given for light polarised across c, where the crystal conducts best. With the transitions between bands, the lowest plasmon lies at 12.31 eV, where that polarisation's ε₁ rises through zero and ε₂, with the free electrons' part, is 0.97.", "Up to 8 eV, the mean ε₂ of the transitions between bands has local peaks of 32 at 1.2 eV and 6.6 at 4.6 eV. For light polarised across c, the ε₂ of the transitions between bands is already over 1 at 0.3 eV, the lowest energy that is looked at, so no onset is given. A clear window, in which it stays under 1 just above the plasmon, is looked for only where the plasmon lies under 5 eV.", "At 633 nm, by axis, ε is −22 + 21i across c and 4.7 + 38i along c. Depending on the polarisation, it reflects 77% across c and 62% along c, a contrast of 15 points.", "Between 0.5 and 5 eV, a small sphere of it in water absorbs with its most prominent peak at 3.95 eV, where its cross-section for each volume is 85 μm² per μm³ and ε is −2.5 + 4.3i for the polarisation that absorbs most. The sphere's plasmon needs ε₁ near −3.5 and a small ε₂.", "From 0.75 eV to 0.99 eV the crystal is hyperbolic: ε₁ is negative for one polarisation and positive for another, and in both larger in size than ε₂. The loss matters least at 0.87 eV, where ε is −62 + 29i across c and 19 + 9.5i along c. Its lower end is set by the positive ε₁, and just beyond it ε is 11 + 11i along c. Its upper end is set by the negative ε₁, and just beyond it ε is −40 + 40i across c."]}, "run_times": {"this_property": ["r²SCAN single point with independent-particle optics (8 atoms, 400 k-points, 117 bands, k·p interpolation between the k-points): 93 s on 4 vCPUs (Intel Xeon)."]}}